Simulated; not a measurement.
{"formula": "La2SiO5", "space_group": "C2/c", "property": "refractive index and optical absorption", "method": {"name": "r²SCAN by independent particles, moved to HSE06's gap, without excitons, local fields, phonons or spin–orbit coupling", "program": "dft", "known_error": "In our tests on 54 crystals with direct gaps over 1.2 eV, it missed the refractive index measured below the gap by 3% on average, while Abbe numbers were about a quarter too high, and absorption near the edge was often only half the measured."}, "notes": ["r²SCAN misplaces the f levels of La, so the transitions from or to them are unreliable.", "The onsets share the error of HSE06's gap. In our tests on 19 crystals other than halides to which it gave over 6 eV, HSE06 missed the measured gap, mostly an edge of absorption, by 0.65 eV on average, and was usually too narrow.", "The remaining notes are on the crystal's structure and ground state.", "The gap in r²SCAN is typically 20 to 30% too narrow, by our tests."], "caution": "The crystal's structure or ground state is in some doubt; see the notes after the results.", "structure": {"cell": {"a": 14.846, "b": 7.052, "c": 11.072, "beta": 121.6}, "sites": [["La", "8f", 0.0369, 0.2495, 0.4628], ["La", "8f", 0.1461, 0.1235, 0.8313], ["Si", "8f", 0.1787, 0.4153, 0.3126], ["O", "8f", 0.0167, 0.0891, 0.8947], ["O", "8f", 0.0964, 0.5143, 0.1589], ["O", "8f", 0.118, 0.2203, 0.3124], ["O", "8f", 0.1913, 0.4448, 0.9386], ["O", "8f", 0.2067, 0.13, 0.6649]], "relaxed_in": "r²SCAN", "starting_structure": "a calculated one from the Alexandria database"}, "values": {"refractive_index_at_long_wavelengths": 1.82, "electronic_permittivity": 3.31, "refractive_index_at_589_nm": 1.84, "refractive_index_at_589_nm_by_polarisation": {"at 18° from a": 1.83, "along b": 1.83, "at 13° from c": 1.86}, "birefringence_at_long_wavelengths": 0.032, "birefringence_at_589_nm": 0.034, "abbe_number": 50, "onset_of_direct_absorption_at_1_per_μm_eV": 6.47, "onset_above_band_gap_eV": 0.19, "onset_of_direct_absorption_at_10_per_μm_eV": 6.86, "direct_absorption_at_589_nm_per_μm": 0, "efficiency_of_an_ideal_solar_cell_0.5_μm_thick_by_direct_absorption_percent": 0.0}, "measured": ["Measured on La2OSiO4 (P21/c): refractive index 1.875 (at 589 nm, greatest principal value).", "Measured on La2OSiO4 (P21/c): refractive index 1.855 (at 589 nm, middle principal value)."], "ground_state": {"method": "r²SCAN", "program": "dft", "energy_above_hull_meV_per_atom": 23, "magnetic_order": "none"}, "notes_on_the_results": {"notes": ["Every transition is moved up by 1.16 eV, which makes the least direct gap 6.28 eV, as in HSE06. That is also its band gap.", "The transition across r²SCAN's least direct gap, at Γ, is weak: its Kane energy 2|p|²/m is 0.02 eV, as a mean over polarisations. The first transition at that point whose mean Kane energy is 1 eV or more lies 0.86 eV higher.", "Some polarisation reaches 1 per μm at 6.42 eV, and at 6.54 eV all of them do, a spread of 0.12 eV. The first polarisation lies at 17° from c and the last at 20° from a, 85° apart.", "Up to 13 eV, the mean ε₂, smoothed, has peaks of 3.2 at 7.5 eV and 4.9 at 10.8 eV.", "The remaining notes are on the crystal's structure and ground state.", "The crystal lies 23 meV per atom above another structure of this formula, one from the Materials Project in space group P2_1/c."]}, "run_times": {"this_property": ["HSE06 single point with band energies (32 atoms, 12 k-points, bands at 4 k-points): 32 s on 16 vCPUs (AMD EPYC).", "r²SCAN single point with independent-particle optics, 2 runs (32 atoms, 45 k-points): 23 s (1 k-point for the optics, 159 empty bands) and 7.2 min (198 empty bands) on 16 vCPUs (AMD EPYC).", "Together these used 2.2 vCPU-hours."]}}